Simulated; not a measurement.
{"formula": "BaZrSi3O9", "space_group": "P-6c2", "property": "lattice thermal conductivity", "of": {"temperature_K": 600}, "method": {"name": "the phonons' Boltzmann equation with three-phonon, four-phonon and isotope scattering, and wave-like tunnelling between branches, on forces from r²SCAN", "program": "The DFT code, phono3py 4.13 and FourPhonon 1.3, with our own scripts for the force constants", "known_error": "In our test of r²SCAN near 300 K on 7 crystals with such strongly damped phonons, it was typically a factor of 1.4 from the measured value, and mostly too low."}, "notes": ["The crystal is taken as perfectly ordered, and any mixing of its elements on one kind of site, as in a solid solution, would usually lower the conductivity, and greatly if their masses differ widely.", "The conductivity is a mean over directions, for the perfect lattice as it is at 0 K, whether or not that survives to this temperature.", "The force constants were fitted to the forces in 50 randomly displaced supercells, with Born charges found by perturbation theory with r²SCAN.", "The strongest bonds set the cubic forces' share, which says little of a loosely held atom.", "The carriers' medians are weighted by the heat that each mode carries, and that of the free path needn't be the product of the other two. These medians follow whichever modes still carry the heat, so more scattering can raise them.", "Branches are counted from the lowest at each wavevector.", "The phonons' mesh has 245 wavevectors, and a listed mode's share of the heat is that of all its equivalent wavevectors together. The modes nearest Γ also stand for the longer waves that the mesh misses, so their shares, and those of the lowest frequencies, depend on the mesh.", "Tunnelling between branches is in the conductivity, and is left out of the shares of the heat and of the medians.", "An element's sites are numbered in the order in which the structure lists them.", "Wavevectors q are in the reciprocal axes of the conventional cell.", "The remaining notes are on the crystal's structure and ground state.", "The gap in r²SCAN is typically 20 to 30% too narrow, by our tests."], "caution": "Some of these results are doubtful; see the notes after them.", "values": {"conductivity_W_per_m_K": 1.7, "conductivity_by_axis_W_per_m_K": {"a": 1.4, "b": 1.4, "c": 2.1}, "isotopically_pure_conductivity_W_per_m_K": 1.7, "conductivity_in_100_nm_grains_W_per_m_K": 1.5, "conductivity_by_axis_within_one_100_nm_grain_W_per_m_K": {"a": 1.3, "b": 1.3, "c": 1.9}, "frequency_below_which_heat_is_carried_in_100_nm_grains_cm-1": {"50%": 72, "90%": 410}, "percent_of_heat_by_the_lowest_three_branches_in_100_nm_grains": 47, "lattice_thermal_diffusivity_mm2_per_s": 0.66, "isochoric_heat_capacity_MJ_per_m3_K": 2.52, "heat_carriers": {"median_free_path_nm": 8.0, "median_speed_km_per_s": 2.9, "median_lifetime_ps": 3.3, "percent_of_heat_capacity_that_carries_half_the_heat": 0.53}, "frequency_below_which_heat_is_carried_cm-1": {"50%": 52, "90%": 355}, "percent_of_heat_by_frequency_cm-1": {"0 to 50": 44, "50 to 100": 22, "100 to 150": 8, "150 to 200": 6, "200 to 250": 3, "250 to 300": 5, "300 to 350": 4, "350 to 400": 2, "400 to 450": 2, "450 to 500": 3, "over 500": 4}, "percent_of_heat_by_branch": {"1": 18, "2": 26, "3": 12, "4": 1, "5": 2, "6": 3, "7 to 84": 39}, "modes_that_carry_the_most_heat": [{"branch": 2, "at": "q = (1/7, 0, 1/5)", "equivalent_wavevectors": 12, "frequency_cm-1": 36, "speed_km_per_s": 3.0, "lifetime_ps": 16, "percent_of_heat": 10.5}, {"branch": 3, "at": "q = (1/7, 0, 0)", "equivalent_wavevectors": 6, "frequency_cm-1": 53, "speed_km_per_s": 6.1, "lifetime_ps": 3.6, "percent_of_heat": 6.1}, {"branch": 2, "at": "q = (1/7, 0, 0)", "equivalent_wavevectors": 6, "frequency_cm-1": 29, "speed_km_per_s": 3.2, "lifetime_ps": 13, "percent_of_heat": 6.1}, {"branch": 1, "at": "q = (1/7, 0, 0)", "equivalent_wavevectors": 6, "frequency_cm-1": 28, "speed_km_per_s": 3.0, "lifetime_ps": 14, "percent_of_heat": 5.8}, {"branch": 1, "at": "q = (1/7, 0, 1/5)", "equivalent_wavevectors": 12, "frequency_cm-1": 36, "speed_km_per_s": 2.9, "lifetime_ps": 7.0, "percent_of_heat": 4.4}, {"branch": 3, "at": "q = (0, 0, 1/5)", "equivalent_wavevectors": 2, "frequency_cm-1": 44, "speed_km_per_s": 5.7, "lifetime_ps": 9.4, "percent_of_heat": 4.0}, {"branch": 1, "at": "q = (0, 0, 1/5)", "equivalent_wavevectors": 2, "frequency_cm-1": 24, "speed_km_per_s": 3.7, "lifetime_ps": 16, "percent_of_heat": 3.0}, {"branch": 2, "at": "q = (0, 0, 1/5)", "equivalent_wavevectors": 2, "frequency_cm-1": 24, "speed_km_per_s": 3.7, "lifetime_ps": 16, "percent_of_heat": 3.0}], "heat_capacity_weighted_anharmonic_linewidth_percent_of_frequency": 4.1, "cubic_forces_at_classical_thermal_displacements_percent_of_harmonic": 19, "four_phonon_percent_of_heat_carrying_phonons_scattering": 15, "tunnelling_percent_of_conductivity": 36}, "structure": {"cell": {"a": 6.785, "c": 10.059}, "sites": [["Ba", "2a", 0, 0, 0], ["Zr", "2c", "1/3", "2/3", 0], ["Si", "6k", 0.4436, 0.054, 0.25], ["O", "6k", 0.4213, 0.2842, 0.25], ["O", "12l", 0.0857, 0.4061, 0.117]], "relaxed_in": "r²SCAN", "starting_structure": "a calculated one from the Materials Project"}, "ground_state": {"method": "r²SCAN", "program": "dft", "energy_above_hull_meV_per_atom": 0, "magnetic_order": "none"}, "notes_on_the_results": {"notes": ["The conductivity would be 12% higher without four-phonon scattering, and unchanged in the relaxation-time approximation.", "Our own correction for the longest sound waves, which phono3py's mesh samples poorly, gives 11% of the conductivity.", "The grains' walls are taken to scatter every phonon. The conductivity in grains includes 0.60 W/(m K) of tunnelling, which was calculated again with the walls' scattering added to the modes' widths. The values by axis within one grain include tunnelling.", "Tunnelling isn't calculated again for the mean values without four-phonon scattering and with one isotope of each element, but is held at 0.60 W/(m K).", "By the fitted force constants, the lowest optical mode at Γ is 63 cm⁻¹, moving the atoms mostly along c, with 88% of its kinetic energy on Ba; and the lowest mode of the waves that double the cell, at M, is 32 cm⁻¹, moving the atoms mostly along c, with 82% of its kinetic energy on Ba and 14% on O (10% on O2). Under 40 cm⁻¹ the fit can be off by tens of cm⁻¹, and can hide a weak instability. A mode can be low because its atoms are heavy, so these shares needn't show which atom is held most loosely.", "At 600 K its phonons are strongly damped. Heat then also shifts their frequencies, which is left out, and can change the value by a third or more.", "A separate calculation of its harmonic spectrum, by frozen waves, found no imaginary mode at its own wavevectors."]}, "run_times": {"this_property": ["Drawing of randomly displaced supercells: 2 s on 4 vCPUs (AMD EPYC).", "r²SCAN single point, 48 runs: from 8 s (84 atoms, 1 k-point) to 2.5 min (140 atoms, 6 k-points) on 4 vCPUs, summing to 32 min.", "r²SCAN single point, 4 runs: from 9 s (140 atoms, 1 k-point) to 14 s (140 atoms, 2 k-points) on 16 vCPUs (AMD EPYC), summing to 46 s.", "r²SCAN single point, 2 runs (140 atoms, 4 k-points): 3 s each on one H100 GPU.", "r²SCAN DFPT permittivity and Born charges with their ground state (28 atoms, 48 k-points, further k-points of its own for the field's response): 62 s on 4 vCPUs (Intel Xeon 6975P-C).", "phono3py and FourPhonon, phonon Boltzmann transport with three-phonon scattering and randomly sampled four-phonon processes, after a fit of force constants to given forces (28 atoms, 245 three-phonon q-points): 3.2 min on 16 vCPUs (AMD EPYC).", "Together these used 3.2 vCPU-hours and 6 s of an H100."]}}